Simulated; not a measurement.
{"formula": "SrZn2P2", "space_group": "I4/mmm", "property": "relaxed structure and formation energy", "method": {"name": "r²SCAN", "program": "dft", "known_error": "On compounds other than oxides and halides in our tests, it missed measured formation enthalpies by 0.06 eV per atom and volumes by 1.6% on average. Its competing phases and elements may have used any of our builds. Put on one zero, their energies agreed within 0.13 meV per atom in nine of ten, but about one magnetic run in fifty ended in another state."}, "notes": ["A learned potential took the relaxation's first steps, and DFT finished it. No distortion of lower symmetry was looked for, except any that an order of spins or orbitals brings, so the crystal may be unstable against one.", "The hull is built from a list of measured and predicted phases of these elements, in the same method. Most of those were relaxed by a learned potential and then loosely by DFT, which in a few left the potential's cell as it was.", "The formation energy is relative to fcc Sr (ferromagnetic in r²SCAN, unlike the real metal; the moments lower that metal by about 8 meV per Sr atom), hcp Zn and black P (measured enthalpies usually start from red P or else from white P, which lies higher)."], "caution": "Some of these results are doubtful; see the notes after them.", "structure": {"cell": {"a": 3.924, "c": 12.994}, "sites": [["Sr", "2a", 0, 0, 0], ["Zn", "4d", 0, 0.5, 0.25], ["P", "4e", 0, 0, 0.364]], "relaxed_in": "r²SCAN", "before_relaxation": {"source": "a calculated one from the Alexandria database", "space_group": "I4/mmm", "cell": {"a": 3.955, "c": 13.001}, "sites": [["Sr", "2a", 0, 0, 0], ["Zn", "4d", 0, 0.5, 0.25], ["P", "4e", 0, 0, 0.3659]]}}, "values": {"formation_energy_eV_per_atom": -0.751, "energy_above_hull_meV_per_atom": 87, "cohesive_energy_eV_per_atom": 3.05, "band_gap_eV": 0.52, "gap_is_direct": false, "least_direct_gap_eV": 0.93, "density_g_per_cm3": 4.65, "volume_Å3_per_atom": 20.01, "magnetic_order": "none", "dimensions_of_bonding": 3, "is_polar": false, "nearest_neighbours_Å": {"Zn–P": 2.46, "Sr–P": 3.29}, "neighbours": {"Sr": "8 P at 3.29 Å [SrP₈ cube]", "Zn": "4 P at 2.46 Å and 4 Zn at 2.77 Å [ZnP₄ tetrahedron]", "P": "4 Zn at 2.46 Å and 4 Sr at 3.29 Å"}, "shortest_distances_of_other_pairs_Å": {"Sr–Zn": 3.8, "Sr–Sr": 3.92}, "lowest_mixture_of_other_formulas": [{"formula": "Sr2Zn2P3", "space_group": "C2/m", "share_of_atoms": 0.688, "formation_energy_eV_per_atom": -0.954, "structure_is_by_analogy": true}, {"formula": "Zn3P2", "space_group": "P4_2/nmc", "share_of_atoms": 0.263, "formation_energy_eV_per_atom": -0.277, "structure_is_from": "the Materials Project"}, {"formula": "Sr4Zn51", "space_group": "R-3", "share_of_atoms": 0.049, "formation_energy_eV_per_atom": -0.219, "structure_is_from": "the Materials Project"}], "energy_above_that_mixture_meV_per_atom": -12}, "measured": ["Measured on SrZn2P2 (P-3m1): band gap 1.7 eV (powder, diffuse reflectance).", "Measured on SrZn2P2 (P-3m1): optical gap 1.7 eV (an indirect gap, at an unstated temperature, from a diffuse-reflectance Tauc plot, on a powder).", "Measured on SrZn2P2 (P-3m1): smallest direct gap 1.89 eV (powder, diffuse reflectance)."], "notes_on_the_results": {"notes": ["With a gap as narrow as this crystal's, r²SCAN can put the wrong valley lowest, as it does in Ge.", "Through its 8 P, Sr shares faces with 4 Sr, edges with 4 Sr and 8 Zn, and corners with 16 Zn. Through its 4 P, Zn shares edges with 4 Sr and 4 Zn, and corners with 8 Sr and 4 Zn (Zn–P–Zn 106°).", "The crystal lies 87 meV per atom above another structure of this formula, one from the Materials Project in space group P-3m1. That structure has a formation energy of −0.838 eV per atom and 20.5 Å³ per atom, and is listed with 5 atoms in its primitive cell. On its own mesh of k-points, that structure's gap is 1.2 eV in r²SCAN. The Materials Project or the COD lists a sample in that space group.", "The relaxed crystal is itself among the listed phases, one built by analogy with a form of BaZn₂P₂.", "No moments survive from a start with parallel spins.", "The band gap is indirect, from Γ to the zone-boundary point k = (0, 0, 1). The least direct gap lies at the zone-boundary point k = (0, 0, 1). Here k is in the reciprocal axes of the conventional cell.", "At its size, the gap in r²SCAN is typically 20 to 40% too narrow, by our tests, and can be under half the real one."]}, "run_times": {"relaxation_and_ground_state": ["The learned potential PET-MAD, first guess at the structure, which DFT may not use (5 atoms): 10 s on 4 vCPUs (AMD EPYC).", "r²SCAN single point, 3 runs (5 atoms): from 8 s (400 k-points) to 14 s (512 k-points) on 4 vCPUs (Intel Xeon), summing to 35 s.", "r²SCAN relaxation (5 atoms, 243 k-points, 6 steps): 19 s on 4 vCPUs (Intel Xeon).", "r²SCAN single point with band energies, 2 runs (5 atoms, 243 k-points): 9 s (bands at 13 k-points) and 21 s (bands at 127 k-points) on 4 vCPUs (Intel Xeon).", "Together these used 6.3 vCPU-minutes."]}}